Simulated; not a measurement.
{"formula": "Ba2Pd6CuGe", "space_group": "C2/m", "property": "optical response and colour of a metal", "method": {"name": "r²SCAN", "program": "dft", "known_error": "In our tests on 21 metals, its reflectance near 633 nm missed the measured one by 4 percentage points in the median, but by 19 to 28 in copper, TiN and AuAl₂, and in an earlier test by 38 in VN."}, "notes": ["The spectrum is that of independent particles, without local fields or spin–orbit coupling. The free electrons' damping isn't calculated, but taken as 0.1 eV. The transitions between bands are smeared by 0.1 eV, and their lifetimes, which would smooth peaks and dips, are left out.", "A reflectance is a flat surface's at normal incidence, and the colour is that of its mirror reflection in daylight. They and ε are means over polarisations. The film is free-standing and has that mean ε, and the sunlight is AM1.5G. The sphere is far smaller than the wavelength, and a value for a range is a mean over photon energy.", "The lowest plasmon is taken as the first energy at which ε₁ rises through zero with an ε₂ under 2, or under 5 if that zero is sharp."], "structure": {"cell": {"a": 12.174, "b": 5.615, "c": 8.298, "beta": 131.16}, "sites": [["Ba", "4i", 0.2608, 0, 0.8077], ["Pd", "4i", 0.2493, 0, 0.3853], ["Pd", "8j", 0.0184, 0.2453, 0.2775], ["Cu", "2a", 0, 0, 0], ["Ge", "2d", 0, 0.5, 0.5]], "relaxed_in": "r²SCAN", "starting_structure": "a calculated one from the Alexandria database"}, "values": {"unscreened_plasma_energy_of_free_electrons_eV": 3.27, "least_unscreened_plasma_energy_over_polarisations_eV": 2.89, "polarisation_of_plasmon_and_onset": "in the direction in which the crystal conducts best", "lowest_plasmon_eV": null, "interband_onset_eV": null, "reflectance_percent": {"450 nm": 54, "550 nm": 51, "633 nm": 52, "650 nm": 52}, "permittivity_at_633_nm": {"ε1": 1.6, "ε2": 20}, "interband_ε2": {"0.5 eV": 26, "0.75 eV": 19, "1 eV": 17, "1.25 eV": 16, "1.5 eV": 21, "2 eV": 19, "3 eV": 11, "5 eV": 4.5}, "colour_CIELAB": {"L*": 77, "a*": 0, "b*": -2, "C*": 2}, "sunlight_absorbed_by_an_opaque_piece_percent": 48, "daylight_through_a_10_nm_film_percent": 24, "width_of_hyperbolic_range_eV": 0.0, "absorption_of_a_small_sphere_in_water_um2_per_um3": {"400 to 700 nm": 17, "700 to 1350 nm": 5.3}, "mean_interband_ε2_from_800_to_2500_nm": 19}, "ground_state": {"method": "r²SCAN", "program": "dft", "energy_above_hull_meV_per_atom": 61, "magnetic_order": "none"}, "notes_on_the_results": {"notes": ["The free electrons' plasma energy is 3.27 eV (3.6 at 5° from c, 3.2 along b and 2.9 nearly perpendicular to the bc plane). The plasmon is given for light polarised in the direction in which the crystal conducts best. That polarisation's ε₁ first rises through zero at 0.85 eV, but with an ε₂ of 18 that is too damped to count as a plasmon. That polarisation has no plasmon up to 24 eV.", "Up to 8 eV, the mean ε₂ of the transitions between bands has a local peak of 24 at 1.7 eV. For light polarised in the direction in which the crystal conducts best, the ε₂ of the transitions between bands is already over 1 at 0.3 eV, the lowest energy that is looked at, so no onset is given.", "At 633 nm, by axis, ε is −1.4 + 22i at 15° from a, 2.7 + 22i at 26° from c and 3.6 + 15i along b. Depending on the polarisation, the reflectance runs from 46 to 56%, a contrast of 10 points.", "The absorption of a small sphere of it in water has no strong, clear peak between 0.5 and 5 eV, but rises to 90 μm² per μm³ by 5 eV. The sphere's plasmon needs ε₁ near −3.5 and a small ε₂.", "From 5.70 eV to 8 eV, the highest that is looked at, ε₁ is negative for one polarisation and positive for another, and that is the widest of several such stretches. But to count as hyperbolic it has to be larger in size than ε₂ in both, and no such range is 0.05 eV wide. Within that stretch it comes nearest at 6.08 eV, where ε is −0.64 + 3.7i at 19° from c and 0.57 + 3.5i at 60° from a."]}, "run_times": {"this_property": ["r²SCAN single point with independent-particle optics (10 atoms, 288 k-points, 144-point k-mesh for the optics, 183 bands, k·p interpolation between the k-points): 54 s on 16 vCPUs (AMD EPYC)."]}}